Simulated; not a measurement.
{"formula": "K4(O2)F6", "space_group": "P-1", "property": "relaxed structure and formation energy", "method": {"name": "r²SCAN", "program": "dft", "known_error": "On oxides and halides in our tests, it missed measured formation enthalpies by 0.07 eV per atom and volumes by 1% on average. Its competing phases and elements may have used any of our builds. Put on one zero, their energies agreed within 0.13 meV per atom in nine of ten, but about one magnetic run in fifty ended in another state."}, "notes": ["The hull is built from a list of measured and predicted phases of these elements, in the same method. Most of those were relaxed by a learned potential and then loosely by DFT, which in a few left the potential's cell as it was.", "A label such as K1 counts that element's sites, in the structure's order.", "The formation energy is relative to bcc K, O₂ molecules and F₂ molecules.", "Our list of phases has no other structure of this formula, so none was compared."], "caution": "Some of these results are doubtful; see the notes after them.", "values": {"formation_energy_eV_per_atom": -1.933, "energy_above_hull_meV_per_atom": 72, "cohesive_energy_eV_per_atom": 3.13, "band_gap_eV": 0.44, "gap_is_direct": false, "least_direct_gap_eV": 0.49, "density_g_per_cm3": 2.17, "volume_Å3_per_atom": 19.24, "magnetic_order": "none", "dimensions_of_bonding": 3, "is_polar": false, "nearest_neighbours_Å": {"O–O": 1.14, "O–F": 1.98, "K–F": 2.57}, "neighbours": {"K1": "6 F at 2.57 to 2.70 Å", "K2": "6 F at 2.58 to 2.70 Å [KF₆ octahedron, angles 82 to 109°]", "O": "1 O at 1.14 Å", "F1": "5 K at 2.57 to 2.69 Å", "F2": "1 O at 1.98 Å and 3 K (1 at 2.64, 1 at 2.69 and 1 at 2.70 Å)", "F3": "1 O at 2.04 Å and 4 K (1 at 2.64, 1 at 2.67 and 2 at 2.70 Å)"}, "shortest_distances_of_other_pairs_Å": {"K–K": 3.44}, "lowest_mixture_of_other_formulas": [{"formula": "KF2", "space_group": "I4/mmm", "share_of_atoms": 0.5, "formation_energy_eV_per_atom": -2.048, "structure_is_from": "our own calculations"}, {"formula": "KF", "space_group": "Fm-3m", "share_of_atoms": 0.333, "formation_energy_eV_per_atom": -2.929, "structure_is_from": "the Materials Project"}, {"formula": "O2", "space_group": "C2/m", "share_of_atoms": 0.167, "formation_energy_eV_per_atom": -0.028, "structure_is_from": "the Materials Project"}], "energy_above_that_mixture_meV_per_atom": 72}, "structure": {"cell": {"a": 5.297, "b": 6.518, "c": 8.037, "alpha": 65.9, "beta": 90.21, "gamma": 68.06}, "sites": [["K", "2i", 0.0512, 0.415, 0.2566], ["K", "2i", 0.3309, 0.8699, 0.9187], ["O", "2i", 0.474, 0.5788, 0.4278], ["F", "2i", 0.1396, 0.1842, 0.0537], ["F", "2i", 0.2554, 0.2698, 0.6138], ["F", "2i", 0.4597, 0.5538, 0.7652]], "relaxed_in": "r²SCAN", "before_relaxation": {"source": "a calculated one from the Alexandria database", "space_group": "P-1", "cell": {"a": 5.337, "b": 6.704, "c": 7.77, "alpha": 69.13, "beta": 86.1, "gamma": 68.93}, "sites": [["K", "2i", 0.0339, 0.4567, 0.2397], ["K", "2i", 0.3317, 0.8849, 0.8914], ["O", "2i", 0.4768, 0.5827, 0.4329], ["F", "2i", 0.1403, 0.1745, 0.0647], ["F", "2i", 0.2517, 0.261, 0.5907], ["F", "2i", 0.4783, 0.5028, 0.7986]]}}, "notes_on_the_results": {"notes": ["DFT reaches this structure both by itself and after a learned potential has taken the relaxation's first steps. No distortion of lower symmetry was looked for, except any that an order of spins or orbitals brings, so the crystal may be unstable against one.", "With a gap as narrow as this crystal's, r²SCAN can put the wrong valley lowest, as it does in Ge.", "No moments survive from a start with parallel spins.", "The band gap is indirect, from the zone-boundary point k = (0, 0.5, 0.5) to the zone-boundary point k = (0.5, 0, 0). The least direct gap lies at the zone-boundary point k = (0.5, 0, 0). Here k is in the reciprocal axes of the conventional cell.", "In r²SCAN, a gap as narrow as this crystal's is often half the real one, or less."]}, "run_times": {"relaxation_and_ground_state": ["The learned potential PET-MAD, first guess at the structure, which DFT may not use (12 atoms): 12 s on 4 vCPUs (AMD EPYC).", "r²SCAN single point, 2 runs (12 atoms, 48 k-points, spin-polarised): 29 to 33 s each on 4 vCPUs (Intel Xeon).", "r²SCAN relaxation, 4 runs (12 atoms): from 8 s (90 k-points, 9 steps) to 18 s (192 k-points, 2 steps) on 16 vCPUs, summing to 51 s.", "r²SCAN single point with band energies, 2 runs (12 atoms, 100 k-points): 6 s (bands at 14 k-points) and 15 s (bands at 244 k-points) on 16 vCPUs.", "Together these used 24 vCPU-minutes."]}}